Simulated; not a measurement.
{"formula": "Zr3N4", "space_group": "I-43d", "property": "core-level binding energy in X-ray photoemission", "of": {"line": "N 1s"}, "method": {"name": "HSE06 without the valence electrons' spin–orbit coupling, with a core electron taken out of one atom in a supercell of 56 atoms, and the valence electrons relaxed (ΔSCF)", "program": "dft", "known_error": "In our tests without moments, this calculation in HSE06 missed 25 measured lines of B to Ti by 0.45 eV on average, mostly on the low side."}, "notes": ["The hole leaves the supercell charged. The DFT code adds 0.22 eV for its periodic images, with the electrons' permittivity of 11.2 that it gives in r²SCAN.", "Counted from the valence band's top, an energy tells as much of that top as of the atom's charge, and a spectrum that is counted from the Fermi level would lie higher.", "The energies are the calculation's own, with no measured line to set their scale. In the supercell, the DFT code's search for a lower state of the electrons was off. Satellites, vibrations and surfaces are left out.", "The remaining notes are on the crystal's structure and ground state.", "The measured crystal that matches it was made under high pressure, and may be only metastable at normal pressure.", "A real form can lie above another if it is made at high pressure or temperature. DFT can also misrank two forms, as r²SCAN puts rutile above anatase, and hcp Co above bcc."], "caution": "The crystal's structure or ground state is in some doubt; see the notes after the results.", "structure": {"cell": {"a": 6.776}, "sites": [["Zr", "12a", 0.375, 0, 0.25], ["N", "16c", 0.0647, 0.0647, 0.0647]], "relaxed_in": "r²SCAN", "starting_structure": "a measured one from the Crystallography Open Database"}, "values": {"binding_energy_from_the_valence_band_top_eV": 394.55, "counted_from": "the valence band's top"}, "ground_state": {"method": "r²SCAN", "program": "dft", "energy_above_hull_meV_per_atom": 61, "magnetic_order": "none"}, "notes_on_the_results": {"notes": ["The same calculation in plain r²SCAN gives 395.36 eV. Part of that difference is the core's own, and alike in all of the element's crystals.", "The remaining notes are on the crystal's structure and ground state.", "The crystal lies 61 meV per atom above another structure of this formula, one from the Materials Project in space group Pnma.", "At its size, the gap in r²SCAN is typically 20 to 40% too narrow, by our tests, and can be under half the real one."]}, "run_times": {"this_property": ["HSE06 single point (14 atoms, 4×4×4 k-mesh): 36 s on 16 vCPUs (AMD EPYC).", "r²SCAN DFPT permittivity and Born charges with their ground state (14 atoms, 6×6×6 k-mesh, 6×6×6 k-mesh for the density and further k-points of its own for the field's response): 10 s on 16 vCPUs (AMD EPYC).", "pydefect, image-charge correction: 2 s on 4 vCPUs (Intel Xeon).", "HSE06 ΔSCF core-level binding energy from a ground state and a spin-polarised core-hole run (56 atoms, 16 k-points): 8.6 min on 16 vCPUs (AMD EPYC).", "r²SCAN single point (14 atoms, 4×4×4 k-mesh): 3 s on 4 vCPUs (AMD EPYC).", "r²SCAN ΔSCF core-level binding energy from a ground state and a spin-polarised core-hole run (56 atoms, 16 k-points): 40 s on 16 vCPUs (AMD EPYC).", "Together these used 2.7 vCPU-hours."]}}